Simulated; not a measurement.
{"material": "amorphous SiO₂/largely crystalline HfO₂ with an oxide layer of Mo", "family": "dipole layers between amorphous silica and largely crystalline hafnia", "design": {"dopant": "Mo", "codopant": null, "share": 50}, "added_cations_1e14_per_cm2": {"Mo": 7.26}, "method": "Learned potentials made this structure. NEP89 quenched the two films, and PET-MAD relaxed them, and then, with every mass set to 25 u, melted the middle of the stack at 5000 K, held it at 3200 K for 4.5 ps, cooled it to 1400 K in 9 ps and then to 100 K, and relaxed it. r²SCAN at 500 eV (PAW, Γ point, dipole correction) then relaxed it for up to 12 steps, towards 0.12 eV/Å. Atoms tagged 0 stayed where the potentials put them, and those tagged 2 moved as one body. The undoped stacks' and crystalline oxides' values were calculated beforehand in the DFT code, with the same PAW files. A threshold shift is the vacuum step of a blank, which is the same stack with a layer of HfO₂, less this stack's.", "check_against_measurements": "This method missed its check: for six elements, differences between mean shifts were 0.32 V off, where 0.25 was allowed and predicting no change gives 0.44. That supports a large change's direction, and not its size. The other quantities are unchecked. No measured shift was compared for Mo.", "limits": "There is no silicon channel, gate metal or fixed charge, and the layer was put at the interface by hand. The potentials have no explicit long-range electrostatics. PET-MAD's energies favour large dipoles more than r²SCAN's do, so it probably exaggerates differences between layers. The slab's free faces can set its gap. The melt's height is fixed by an assumed volume for each oxide, which the added thickness mostly repeats.", "note": "This is one small glass. Its step scatters from glass to glass by 0.6 to 1.2 V, depending on the layer, so only the mean of many is a prediction. A state's shares are as the DFT code divides it among the atoms, and another division would give other shares.", "zero_of_the_shifts": "The blank only adds HfO₂ to HfO₂, which should shift nothing, yet its vacuum step lies 0.26 ± 0.05 V from that of the stack with no layer, for an unknown cause. So the zero of these shifts is unsure by about that much, and those from the blank were mostly more negative than the measured ones. This layer's mean shift is negative from the blank and positive from the stack with no layer, so the calculation doesn't show which way it moves a threshold.", "threshold_shift_of_all_cells_V": {"mean": -0.252, "standard_error": 0.083, "cells": 124, "mean_from_the_stack_with_no_layer": 0.008}, "r2SCAN": {"vacuum_step_hafnia_less_silica_eV": -0.829, "slab_gap_eV": 1.819, "highest_filled_state_shares": {"O": 0.96, "Si": 0.01, "Hf": 0.02, "Mo": 0.01}, "lowest_empty_state_shares": {"O": 0.38, "Si": 0.03, "Hf": 0.0, "Mo": 0.59}, "threshold_shift_V": -0.139, "largest_force_left_eV_per_angstrom": 0.177, "dopants": {"Mo": {"effective_coordination_number": 3.94, "oxygen_bond_angstrom": 1.797, "share_of_its_oxygens_on_Si": 0.29, "share_of_its_oxygens_on_Hf": 0.38}}, "Si_O_Si_bridges": 43, "oxygens_on_one_Si": 10, "O_O_bonds": 0}, "structure_from_the_learned_potentials": {"cell_angstrom": [10.5, 10.5, 31.0], "elements": "O O O Si O O Si O O Si Si Si O O Si Si O Si O Si O Si Si Si O O Si O Si O O O Si Si O O Si O O Si O O Si O O O O O O O O O O Si O Si Si O O Si O O O O O O O O Si O O O O Hf Hf O O O O O O O O Hf Hf O O Hf O O O Hf O O O O Hf Hf O O O O Hf O Hf O O O Hf O Hf Hf O O O O O Hf Hf Hf O O O Hf Hf O O Hf O Hf O O O Hf O Hf O O O O Hf O Hf O O O O O Mo Mo O Mo O O Mo Mo O Mo O O Mo O O O O O O O O O O O O O Mo O", "tags": "01101111001111000100001000001101110101111011110100001100111001111000101021211221222121121211111111222211122221221211122112212211122222112112221111111111111111111111111111111111", "positions_angstrom": [[9.99, 1.163, 5.45], [7.163, 1.078, 10.985], [3.601, 2.741, 13.758], [6.334, 0.602, 7.24], [0.05, 8.555, 9.357], [6.719, 7.545, 12.219], [7.642, 2.544, 11.462], [1.256, 7.145, 11.758], [8.33, 4.993, 7.943], [7.31, 4.896, 9.207], [0.127, 1.53, 9.266], [4.23, 8.325, 9.953], [7.91, 8.992, 10.422], [0.413, 2.685, 10.378], [10.016, 8.405, 7.831], [2.273, 7.023, 7.06], [2.165, 5.665, 6.162], [7.754, 7.46, 10.964], [5.89, 4.426, 8.526], [10.462, 2.546, 6.239], [2.137, 4.033, 8.231], [7.879, 7.685, 6.017], [3.804, 5.529, 11.396], [8.198, 4.75, 6.326], [9.816, 9.944, 7.33], [5.176, 10.099, 6.688], [4.969, 8.501, 6.91], [7.59, 0.715, 6.222], [3.339, 6.739, 14.11], [7.179, 6.359, 9.892], [8.616, 7.689, 7.454], [1.85, 4.276, 15.003], [0.034, 3.165, 11.879], [0.1, 6.163, 11.254], [2.608, 6.528, 8.585], [7.654, 3.725, 10.33], [9.007, 10.452, 6.005], [5.729, 1.757, 18.448], [2.651, 4.774, 10.613], [7.858, 0.035, 9.947], [1.133, 2.63, 12.937], [3.49, 7.952, 6.466], [5.512, 8.57, 12.589], [9.165, 6.879, 11.413], [9.276, 0.75, 9.7], [10.478, 4.756, 12.064], [8.546, 9.016, 5.253], [9.061, 2.548, 12.215], [6.987, 0.029, 8.605], [0.841, 7.789, 7.109], [8.214, 6.169, 5.483], [1.482, 3.083, 5.879], [4.252, 6.863, 10.684], [1.98, 2.826, 14.274], [6.249, 7.796, 6.172], [5.566, 3.624, 7.127], [1.882, 5.236, 9.267], [4.976, 9.187, 11.159], [1.301, 0.429, 9.245], [2.477, 4.132, 6.647], [10.492, 2.224, 7.822], [6.059, 9.672, 13.685], [4.355, 7.816, 13.445], [2.76, 8.92, 9.733], [5.082, 4.484, 11.512], [5.664, 2.043, 7.44], [4.088, 3.887, 6.499], [4.992, 8.235, 8.499], [1.26, 9.483, 10.0], [6.736, 4.058, 6.079], [0.384, 5.657, 9.696], [9.41, 3.754, 5.896], [3.58, 0.398, 23.733], [9.16, 0.398, 21.673], [2.167, 5.655, 24.218], [7.525, 3.904, 20.247], [2.649, 9.102, 22.129], [8.788, 2.156, 25.698], [8.79, 9.152, 25.699], [2.389, 5.648, 22.13], [1.052, 0.406, 23.933], [6.303, 3.907, 23.933], [0.73, 9.156, 25.745], [6.431, 5.739, 20.447], [10.084, 0.405, 25.325], [2.401, 4.087, 20.116], [5.408, 7.8, 20.825], [2.168, 9.155, 24.218], [2.616, 10.474, 17.199], [8.789, 5.657, 25.7], [10.16, 2.13, 21.409], [9.058, 3.875, 21.553], [4.906, 2.205, 21.802], [3.15, 9.534, 19.763], [10.157, 5.616, 21.957], [3.793, 6.152, 15.568], [3.697, 7.332, 21.654], [6.409, 2.05, 20.51], [8.831, 7.4, 23.74], [3.538, 9.153, 25.691], [8.832, 0.401, 23.742], [0.729, 2.156, 25.746], [1.218, 2.369, 19.922], [5.281, 0.127, 20.522], [1.07, 5.627, 20.518], [6.304, 0.408, 23.932], [3.578, 3.902, 23.735], [1.05, 3.905, 23.93], [4.831, 7.405, 25.32], [6.455, 4.142, 17.125], [7.42, 9.156, 24.226], [2.166, 2.156, 24.217], [7.745, 9.149, 22.066], [5.977, 2.156, 25.746], [3.898, 5.197, 17.796], [7.649, 5.725, 22.084], [7.71, 2.109, 22.12], [4.831, 0.404, 25.318], [10.084, 3.905, 25.324], [4.284, 0.087, 18.424], [2.336, 2.249, 22.027], [1.053, 7.404, 23.932], [6.304, 7.407, 23.935], [3.747, 3.847, 21.571], [4.831, 3.905, 25.319], [5.978, 5.655, 25.747], [5.91, 6.452, 18.483], [6.716, 9.153, 20.077], [4.89, 5.545, 21.73], [7.418, 2.156, 24.225], [3.536, 2.153, 25.688], [3.538, 5.656, 25.69], [0.731, 5.654, 25.744], [10.083, 7.404, 25.324], [4.94, 0.172, 16.201], [9.075, 7.409, 21.618], [3.58, 7.401, 23.733], [0.319, 1.425, 18.266], [10.258, 9.164, 21.565], [8.828, 3.904, 23.742], [7.419, 5.656, 24.227], [5.978, 9.158, 25.746], [3.37, 0.52, 21.404], [1.858, 7.259, 14.237], [3.49, 5.465, 13.021], [6.496, 2.736, 12.684], [7.871, 0.456, 20.123], [1.95, 9.888, 13.975], [5.124, 3.427, 17.866], [2.284, 4.754, 16.792], [3.727, 8.039, 17.671], [4.819, 6.879, 17.166], [4.0, 3.002, 16.598], [1.321, 6.057, 17.248], [1.273, 8.954, 20.127], [6.167, 9.618, 15.574], [0.933, 9.723, 11.54], [1.028, 0.647, 16.8], [3.215, 1.594, 19.54], [5.956, 9.393, 18.258], [1.03, 8.693, 13.172], [7.807, 7.351, 20.048], [7.657, 10.247, 15.979], [5.724, 4.658, 14.405], [5.135, 3.918, 19.781], [2.411, 7.23, 20.105], [10.451, 10.031, 16.183], [5.948, 7.775, 15.947], [0.028, 7.331, 20.116], [1.468, 1.787, 15.38], [10.388, 4.07, 19.932], [9.948, 8.736, 13.752], [1.264, 0.32, 20.676], [0.707, 9.28, 18.59], [5.068, 3.708, 13.209], [1.662, 3.483, 17.757]]}, "structure_after_r2SCAN": {"cell_angstrom": [10.5, 10.5, 31.0], "elements": "O O O Si O O Si O O Si Si Si O O Si Si O Si O Si O Si Si Si O O Si O Si O O O Si Si O O Si O O Si O O Si O O O O O O O O O O Si O Si Si O O Si O O O O O O O O Si O O O O Hf Hf O O O O O O O O Hf Hf O O Hf O O O Hf O O O O Hf Hf O O O O Hf O Hf O O O Hf O Hf Hf O O O O O Hf Hf Hf O O O Hf Hf O O Hf O Hf O O O Hf O Hf O O O O Hf O Hf O O O O O Mo Mo O Mo O O Mo Mo O Mo O O Mo O O O O O O O O O O O O O Mo O", "tags": "01101111001111000100001000001101110101111011110100001100111001111000101021211221222121121211111111222211122221221211122112212211122222112112221111111111111111111111111111111111", "positions_angstrom": [[9.99, 1.163, 5.45], [7.19, 1.093, 10.982], [3.722, 2.841, 13.661], [6.334, 0.602, 7.24], [0.068, 8.557, 9.35], [6.739, 7.524, 12.186], [7.705, 2.55, 11.455], [1.282, 7.145, 11.733], [8.33, 4.993, 7.943], [7.31, 4.896, 9.207], [0.146, 1.536, 9.266], [4.267, 8.371, 9.96], [7.934, 9.0, 10.403], [0.465, 2.69, 10.371], [10.016, 8.405, 7.831], [2.273, 7.023, 7.06], [2.165, 5.665, 6.162], [7.775, 7.466, 10.94], [5.89, 4.426, 8.526], [10.462, 2.546, 6.239], [2.137, 4.033, 8.231], [7.879, 7.685, 6.017], [3.872, 5.544, 11.324], [8.198, 4.75, 6.326], [9.816, 9.944, 7.33], [5.176, 10.099, 6.688], [4.969, 8.501, 6.91], [7.59, 0.715, 6.222], [3.435, 6.815, 14.023], [7.195, 6.363, 9.876], [8.616, 7.689, 7.454], [2.088, 4.397, 14.998], [0.084, 3.19, 11.87], [0.115, 6.18, 11.235], [2.608, 6.528, 8.585], [7.704, 3.727, 10.316], [9.007, 10.452, 6.005], [6.463, 2.022, 18.019], [2.675, 4.787, 10.606], [7.871, 0.046, 9.94], [1.22, 2.754, 12.929], [3.49, 7.952, 6.466], [5.61, 8.629, 12.572], [9.191, 6.907, 11.389], [9.292, 0.76, 9.69], [10.468, 4.778, 12.038], [8.546, 9.016, 5.253], [9.131, 2.527, 12.198], [6.987, 0.029, 8.605], [0.841, 7.789, 7.109], [8.214, 6.169, 5.483], [1.482, 3.083, 5.879], [4.28, 6.9, 10.651], [2.139, 2.951, 14.223], [6.249, 7.796, 6.172], [5.566, 3.624, 7.127], [1.891, 5.236, 9.266], [5.06, 9.231, 11.13], [1.315, 0.432, 9.234], [2.477, 4.132, 6.647], [10.492, 2.224, 7.822], [6.258, 9.675, 13.638], [4.381, 7.944, 13.374], [2.786, 8.947, 9.76], [5.146, 4.504, 11.401], [5.664, 2.043, 7.44], [4.088, 3.887, 6.499], [4.992, 8.235, 8.499], [1.273, 9.49, 9.994], [6.736, 4.058, 6.079], [0.392, 5.66, 9.681], [9.41, 3.754, 5.896], [4.312, 0.641, 23.332], [9.828, 0.638, 21.273], [2.9, 5.898, 23.816], [8.263, 4.154, 19.839], [3.354, 9.326, 21.721], [9.52, 2.399, 25.296], [9.522, 9.395, 25.297], [3.108, 5.895, 21.714], [1.785, 0.648, 23.531], [7.036, 4.15, 23.532], [1.463, 9.399, 25.343], [7.164, 5.954, 20.036], [10.816, 0.648, 24.924], [3.11, 4.314, 19.765], [6.127, 8.137, 20.485], [2.901, 9.398, 23.817], [3.19, 10.693, 16.857], [9.521, 5.9, 25.299], [10.875, 2.35, 21.098], [9.786, 4.116, 21.16], [5.633, 2.428, 21.407], [3.887, 9.79, 19.386], [10.873, 5.862, 21.509], [4.0, 6.264, 15.447], [4.439, 7.558, 21.273], [7.116, 2.286, 20.091], [9.564, 7.642, 23.339], [4.271, 9.396, 25.29], [9.564, 0.643, 23.34], [1.462, 2.399, 25.344], [1.922, 2.583, 19.624], [6.009, 0.384, 20.054], [1.781, 5.872, 20.045], [7.037, 0.65, 23.531], [4.311, 4.145, 23.333], [1.783, 4.148, 23.528], [5.564, 7.648, 24.918], [7.023, 4.495, 16.741], [8.152, 9.399, 23.824], [2.899, 2.399, 23.816], [8.453, 9.398, 21.62], [6.71, 2.398, 25.345], [4.457, 5.326, 17.599], [8.374, 5.981, 21.679], [8.412, 2.338, 21.703], [5.564, 0.647, 24.917], [10.816, 4.147, 24.922], [4.871, 0.392, 18.013], [3.079, 2.488, 21.634], [1.786, 7.647, 23.53], [7.037, 7.65, 23.533], [4.471, 4.096, 21.188], [5.564, 4.148, 24.917], [6.711, 5.898, 25.345], [6.428, 6.734, 18.202], [7.414, 9.393, 19.608], [5.626, 5.802, 21.312], [8.151, 2.399, 23.823], [4.269, 2.396, 25.287], [4.271, 5.899, 25.288], [1.464, 5.897, 25.343], [10.816, 7.647, 24.922], [5.532, 0.58, 15.901], [9.778, 7.659, 21.209], [4.313, 7.644, 23.332], [0.81, 1.557, 18.123], [10.994, 9.436, 21.214], [9.561, 4.146, 23.34], [8.151, 5.899, 23.825], [6.71, 9.4, 25.344], [4.136, 0.756, 21.025], [1.937, 7.271, 14.195], [3.622, 5.528, 12.955], [6.597, 2.81, 12.672], [8.57, 0.68, 19.688], [2.008, 9.906, 13.924], [5.769, 3.658, 17.5], [2.788, 4.845, 16.707], [4.292, 8.251, 17.321], [5.317, 7.015, 16.854], [4.613, 3.258, 16.244], [1.835, 5.989, 17.549], [2.011, 9.194, 19.842], [6.666, 9.815, 15.513], [0.911, 9.729, 11.526], [1.457, 0.656, 16.705], [3.954, 1.861, 19.148], [6.633, 9.646, 17.694], [1.071, 8.706, 13.155], [8.51, 7.592, 19.616], [8.187, 10.492, 15.47], [5.881, 4.866, 14.247], [5.859, 4.127, 19.42], [3.127, 7.514, 19.742], [10.824, 10.069, 16.127], [6.415, 7.832, 15.636], [0.742, 7.623, 19.754], [1.678, 1.885, 15.312], [11.103, 4.256, 19.562], [10.011, 8.741, 13.78], [2.053, 0.562, 20.351], [1.455, 9.573, 18.293], [5.187, 3.834, 13.143], [2.373, 3.415, 17.542]]}, "run_times": ["melt and quench of 2 cells with the learned potential PET-MAD, 64 runs (176 atoms): 2,245 to 7,920 s each on 4 vCPUs (AMD EPYC, Intel Xeon).", "r²SCAN relaxation, 128 runs (176 atoms): 134 to 1,519 s each on 16 vCPUs (AMD EPYC, Intel Xeon).", "HSE06 single point, 4 runs (176 atoms): 613 to 1,022 s each on 16 vCPUs (AMD EPYC, Intel Xeon)."]}